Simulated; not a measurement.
{"formula": "Ag3MnCl7", "space_group": "Cm", "property": "plasma frequency and Fermi velocity", "method": {"name": "r²SCAN+U+rVV10 (U = 1.7 eV on Mn)", "program": "The DFT code and BoltzTraP2 26.3.1", "known_error": "In our tests on 28 metals, its plasma frequencies missed the measured ones by 13% in the median and were mostly too high, most of all in the magnets Fe and FeSn, at 1.7 and 2.6 times the measured."}, "notes": ["BoltzTraP2 interpolated the bands from 553 irreducible k-points. The sums over the Fermi surface are at 300 K, without spin–orbit coupling. The plasma frequency is Drude's, unscreened. All electrons are taken to have one mean free path λ, which isn't calculated. Correlations that make electrons heavier are left out.", "These figures depend on the U, and this method can leave a real Mott insulator metallic.", "These are the figures of the magnetic order that is given, and can change much with that order.", "The remaining notes are on the crystal's structure and ground state.", "r²SCAN+U+rVV10 can choose the wrong magnetic order, or give one to a crystal that really has none."], "caution": "The crystal's structure or ground state is in some doubt; see the notes after the results.", "values": {"plasma_frequency_eV": 0.79, "rms_fermi_velocity_1e5_m_per_s": 1.19, "resistivity_times_mean_free_path_1e-16_ohm_m2": 107, "lowest_plasma_frequency_eV": 0.58, "highest_plasma_frequency_eV": 0.97, "resistivity_times_mean_free_path_along_best_axis_1e-16_ohm_m2": 83.0, "resistivity_times_mean_free_path_along_worst_axis_1e-16_ohm_m2": 174, "spin_polarisation_of_current_percent": 93}, "structure": {"cell": {"a": 11.899, "b": 7.206, "c": 7.649, "beta": 125.64}, "sites": [["Ag", "2a", 0, 0, 0], ["Ag", "4b", 0.0001, 0.2975, 0.4456], ["Mn", "2a", 0.5965, 0, -0.0368], ["Cl", "2a", 0.0905, 0, 0.3858], ["Cl", "2a", 0.4764, 0, 0.1412], ["Cl", "2a", 0.706, 0, 0.7467], ["Cl", "4b", -0.0568, 0.2683, 0.7258], ["Cl", "4b", 0.2415, 0.263, 0.1798]], "relaxed_in": "r²SCAN+U+rVV10 (U = 1.7 eV on Mn)", "starting_structure": "a calculated one from the Alexandria database"}, "ground_state": {"method": "r²SCAN+U+rVV10", "program": "dft", "energy_above_hull_meV_per_atom": 91, "magnetic_order": "ferromagnetic", "kind_of_order_is_decided_in_this_method": false}, "notes_on_the_results": {"notes": ["The plasma frequency is 0.97 eV at 10° from the normal to the bc plane, 0.78 at 10° from c and 0.58 along b, with a root mean square of 0.79.", "The resistivity times λ is 83.0 × 10⁻¹⁶ Ω m² at 16° from the normal to the bc plane, 97.5 at 16° from c and 174 along b, with a harmonic mean of 107.", "The mean plasma frequency is 0.78 eV for the majority spin and 0.15 eV for the minority spin, which add in squares. In these sums the two spins have 0.37 and 0.04 states per eV and atom, with root-mean-square velocities of 1.23 and 0.76 × 10⁵ m/s. With one relaxation time, the current's spin polarisation is 93%, in favour of the majority spin.", "The remaining notes are on the crystal's structure and ground state.", "The crystal's relaxation moved far from the starting structure.", "The crystal comes out as a metal with its U, which suits insulators: a U favours moments, and an order of charges or orbitals that would open a gap can be missed."]}, "run_times": {"this_property": ["r²SCAN+U+rVV10 single point with band energies, 6 runs (11 atoms, 392 k-points, spin-polarised): from 1.9 min (bands at 88 k-points) to 2.5 min (bands at 320 k-points) on 16 vCPUs (Intel Xeon), summing to 12 min.", "BoltzTraP2, band interpolation and Boltzmann transport, 3 runs (11 atoms): from 4 s (8 bands, 88 irreducible k-points) to 5 s (9 bands, 553 irreducible k-points) on 4 vCPUs (AMD EPYC), summing to 13 s.", "Together these used 3.3 vCPU-hours."]}}